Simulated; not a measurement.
{"formula": "RbPdSe", "space_group": "C2/m", "property": "Bader charges", "method": {"name": "r²SCAN+rVV10, with Bader's analysis of the density", "program": "our DFT code", "known_error": "In our tests on over 100 crystals, our DFT code's and VASP's mean charges of an element differed by 0.01 e in the median, and by about 0.3 e at most, in perchlorates, where our DFT code's match a calculation with all the electrons."}, "notes": ["A Bader charge is not an oxidation state: in a salt it's usually smaller, and in an alloy it also counts how the atoms share the space.", "Our own script averages the atoms' charges, and gives any maximum of the density on a bond between two like atoms of a non-metal or metalloid to those atoms.", "Electrons between the atoms, as in an electride, count as an atom's unless the density has a maximum there."], "values": {"mean_charges_e": {"Rb": 0.78, "Pd": -0.1, "Se": -0.69}, "mean_basin_volumes_Å3": {"Rb": 28.6, "Pd": 23.1, "Se": 33.7}}, "structure": {"cell": {"a": 12.612, "b": 4.408, "c": 6.419, "beta": 106.77}, "sites": [["Rb", "4i", 0.1006, 0, 0.3026], ["Pd", "4i", 0.2053, 0, 0.885], ["Se", "4i", 0.3704, 0, 0.2343]], "relaxed_in": "r²SCAN+rVV10", "starting_structure": "a calculated one from the Alexandria database"}, "ground_state": {"method": "r²SCAN+rVV10", "program": "our DFT code", "energy_above_hull_meV_per_atom": 82, "magnetic_order": "none"}, "notes_on_the_results": {"notes": ["The remaining notes are on the crystal's structure and ground state.", "The crystal's relaxation began in space group P-1 with 6 atoms in the primitive cell, and ended within 0.03 Å of the higher symmetry of space group C2/m."]}, "run_times": {"this_property": ["Our DFT code, r²SCAN+rVV10 single point with Bader charges (6 atoms, 560 k-points): 23 s on 16 vCPUs (Intel Xeon)."]}}